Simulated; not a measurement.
{"layers_of": "Al(CH3)", "formula": "AlCH3", "series": "Only the coverage changes.", "face": "θ-CuAl₂(101)", "about": "Part of a network of reactions for the thermal atomic layer deposition of CuAl2 on itself. The slab was cut from the crystal at rev-vdW-DF2's lattice (a = 6.044, c = 4.870 Å), and is 6.3 Å thick, with its lowest 42% of atoms held and Al and Cu outermost. In rev-vdW-DF2 its surface energy is 20% above that of the lowest face that was tried, (001), at chemical potentials midway between those of the film's equilibria with its two neighbouring solids. In rev-vdW-DF2's tests of this slab with Cl, CO and an adatom, a finer k-mesh than the energies' moved an energy of adsorption by up to 0.03 eV (2.5%), a wider cell (where the site was the same) by 0.01 eV (1.1%), and more held layers by 0.11 eV (10.4%), where the percentages are of those energies' mean size. By rev-vdW-DF2's static energies this ending would take up more Al even at the film's Al-poor limit, so a lone fragment here binds to a face that would probably be partly covered. The film is taken to be this form of the crystal, though it may grow in another, or be amorphous.", "method": "Plane-wave PAW DFT in our DFT code. rev-vdW-DF2 made the structures and vibrations, from starts that learned potentials proposed, and r²SCAN+rVV10, optB88-vdW and RPBE are single points on those structures. optB88-vdW is close kin to rev-vdW-DF2, so their agreement shows little. RPBE has no dispersion, so it binds large fragments too weakly, to the slab and to each other. A star marks what is adsorbed. Energies are electronic, with no zero-point energy unless they say so. PET-MAD ran with D3 dispersion. The slab is Al48Cu24, with its lowest 30 atoms held, in a cell of 1.41 nm² by 25 Å, with a dipole correction. Its k-mesh is 2×2 shifted for structures and 3×3 shifted for energies, which are extrapolated from a Gaussian smearing of 0.2 eV. Each energy had a search for lower electronic states. rev-vdW-DF2's also tested for a magnet, and the other methods have spin only where it found one. Each layer is the lowest that was found with every copy whole and touching the slab, and with no atom of the slab over about 1.8 Å from its site. It has to repeat with the cell, so an order that doesn't fit is missed. Copies may not come within bonding distance, of about 1.25 single bonds, except by metal, Si or B atoms, or as bare P. Nothing here tests a layer against breaking up, or against a compound of the film.", "known_errors": ["Against 9 binding energies of H, O and small molecules on Ru, Rh and Ir, derived from measurements, the mean absolute error was 0.33 eV (29% of the mean size) in rev-vdW-DF2, 0.49 (43%) in r²SCAN+rVV10, 0.33 (29%) in optB88-vdW and 0.29 (25%) in RPBE. In rev-vdW-DF2, all of them were too strong. RPBE's error is mostly that of NH₃ and two alkanes, which it binds too weakly or not at all. In rev-vdW-DF2, 7 differences between them of over 0.2 eV (0.61 on average) were 25% off, and 100% had the right sign. So rev-vdW-DF2 missed our pass mark (0.2 eV and 25%, with differences under 50% off and 85% right in sign). Trends between faces are barely tested. No measured case had a halogen, a precursor or a large ligand, or was on Mo or a compound.", "Against the 7 densest layers seen in vacuum on Ru and Rh, the mean absolute error was 0.10 of a layer (17% of the mean size) in rev-vdW-DF2, 0.14 (23%) in r²SCAN+rVV10, 0.10 (17%) in optB88-vdW and 0.08 (14%) in RPBE. Ours end where one more molecule binds by under 30 kT, partly at assumed temperatures, and Cl's and Br's were 56% and 31% too dense in rev-vdW-DF2, though slow sticking may limit the measured ones. Against 2 measured falls of binding with coverage on Ru, the mean absolute error was 0.18 eV (41% of the mean size) in rev-vdW-DF2, 0.15 (34%) in r²SCAN+rVV10, 0.18 (40%) in optB88-vdW and 0.07 (16%) in RPBE. So rev-vdW-DF2 met our pass mark (20% in the layers, and 0.2 eV and 50% in the falls). No measured case was of a large ligand, or on Mo or a compound.", "For 42 random fragments and faces, a search twice as long from another seed differed by 0.010 eV a copy on average over 216 counts (4% of their mean change with coverage), and 0.24 at worst, where no atom of the slab had moved by over 0.8 Å. Where one had, it was 0.037 eV a copy on average over 69 counts (11% of their mean change with coverage), and 0.23 at worst.", "In 54 random cases with no spin in the narrower cells, VASP's r²SCAN+rVV10 gave the changes in a copy's mean energy with coverage within 0.011 eV of this program's on average (2.4% of their mean size), and 0.05 eV at worst."], "search": "At each count the learned potential PET-MAD began 80 to 96 relaxations, of ordered and random arrangements and of changes to the lowest. Another learned potential also ranked the lowest, with short anneals. DFT relaxed up to 4 of each count, and a lower one may exist.", "reaction": "Al(solid) + CH4(g) → Al(CH3)* + 0.5 H2(g)", "how_to_read": "A further copy's energy is the mean for those added since the row before. Structures have z from the clean slab's highest atom, and leave out H. Distances between copies leave out H. Only the last listed copy vibrates, with everything else still, and it needn't be a typical one.", "clean_face_in_rev-vdW-DF2": {"sides_Å": [[12.09, 0.0], [-3.02, 11.64]], "repeats_of_its_smallest_cell": 6, "work_function_eV": 4.6, "highest_atoms_Å": "Cu -0.02 5.92 -2.20; Cu 6.03 5.92 -2.20; Cu 3.01 2.04 -2.20; Cu 9.05 2.04 -2.20; Cu 9.05 9.81 -2.20; Cu 3.01 9.81 -2.20; Al 10.03 4.37 -1.84; Al 3.99 4.37 -1.84; Al 0.96 0.49 -1.84; Al 7.01 0.49 -1.84; Al 7.01 8.26 -1.84; Al 0.96 8.26 -1.84; Al 2.02 5.88 -0.70; Al 8.06 5.88 -0.70; Al 5.04 2.00 -0.70; Al 11.09 1.99 -0.70; Al -1.00 9.76 -0.70; Al 5.04 9.76 -0.70; Cu 0.02 4.31 -0.32; Cu 6.06 4.31 -0.31; Cu 3.04 0.43 -0.31; Cu 9.08 0.42 -0.32; Cu 9.08 8.19 -0.32; Cu 3.04 8.19 -0.32; Al 4.68 6.40 0.00; Al -1.36 6.40 0.00; Al 7.71 2.52 0.00; Al 1.66 2.52 0.00; Al 1.66 10.29 0.00; Al 7.71 10.28 0.00"}, "layers": [{"copies": 1, "per_nm²": 0.7, "each_further_copy_eV": {"rev-vdW-DF2": 0.21, "r²SCAN+rVV10": 0.13, "optB88-vdW": 0.17, "RPBE": 0.39, "range": "0.26 eV, 116% of their mean size (0.08 eV without RPBE)", "signs": "agree"}, "in_rev-vdW-DF2": {"copies_by_their_bonds": {"Al to 5 Al and 1 Cu": 1}, "bonds_to_the_slab_Å": {"Al–Al": "2.77 to 3.01", "Al–Cu": "2.52"}, "mean_bader_charge_e": 0.45, "work_function_eV": 4.53, "largest_move_of_a_slab_atom_Å": 0.16, "the_last_copy's_wavenumbers_cm-1": "61 75 87 132 134 173 598 615 624 1143 1388 1391 2928 3015 3018", "structure_Å": "Al 3.80 4.15 0.98; C 3.57 4.00 2.94"}}, {"copies": 4, "per_nm²": 2.8, "each_further_copy_eV": {"rev-vdW-DF2": 0.14, "r²SCAN+rVV10": 0.14, "optB88-vdW": 0.08, "RPBE": 0.35, "range": "0.27 eV, 152% of their mean size (0.06 eV without RPBE)", "signs": "agree"}, "mean_of_all_copies_eV": {"rev-vdW-DF2": 0.16, "r²SCAN+rVV10": 0.14, "optB88-vdW": 0.1, "RPBE": 0.36}, "in_rev-vdW-DF2": {"copies_by_their_bonds": {"Al to 5 Al and 1 Cu": 4}, "bonds_to_the_slab_Å": {"Al–Al": "2.72 to 3.15", "Al–Cu": "2.49 to 2.50"}, "to_the_nearest_other_copy_Å": "4.42", "mean_bader_charge_e": 0.44, "work_function_eV": 4.48, "largest_move_of_a_slab_atom_Å": 0.44, "the_last_copy's_wavenumbers_cm-1": "59 75 81 126 145 181 592 608 625 1141 1387 1390 2925 3006 3016", "structure_Å": "Al 10.06 4.19 1.21; C 9.96 4.11 3.18; Al 4.02 4.18 1.21; C 3.92 4.11 3.18; Al 6.81 0.44 1.01; C 6.54 0.56 2.97; Al 0.77 0.44 1.01; C 0.49 0.56 2.97"}}, {"copies": 6, "per_nm²": 4.3, "each_further_copy_eV": {"rev-vdW-DF2": 0.07, "r²SCAN+rVV10": 0.05, "optB88-vdW": 0.0, "RPBE": 0.35, "range": "0.35 eV, 298% of their mean size (0.07 eV without RPBE)", "signs": "too near zero to tell"}, "mean_of_all_copies_eV": {"rev-vdW-DF2": 0.13, "r²SCAN+rVV10": 0.11, "optB88-vdW": 0.07, "RPBE": 0.35}, "in_rev-vdW-DF2": {"copies_by_their_bonds": {"Al to 5 Al and 1 Cu": 6}, "bonds_to_the_slab_Å": {"Al–Al": "2.76 to 3.06", "Al–Cu": "2.48"}, "to_the_nearest_other_copy_Å": "4.89 to 4.91", "mean_bader_charge_e": 0.38, "work_function_eV": 4.5, "largest_move_of_a_slab_atom_Å": 0.37, "the_last_copy's_wavenumbers_cm-1": "48 64 75 135 149 195 590 608 619 1141 1388 1390 2923 3003 3010", "structure_Å": "Al 9.94 4.35 1.07; C 9.66 4.32 3.03; Al 6.92 8.24 1.07; C 6.64 8.21 3.03; Al 0.88 0.48 1.07; C 0.60 0.47 3.03; Al 3.90 4.36 1.07; C 3.62 4.35 3.03; Al 0.88 8.23 1.07; C 0.60 8.20 3.03; Al 6.92 0.47 1.07; C 6.64 0.44 3.03"}}, {"copies": 8, "per_nm²": 5.7, "each_further_copy_eV": {"rev-vdW-DF2": 0.05, "r²SCAN+rVV10": 0.08, "optB88-vdW": -0.07, "RPBE": 0.59, "range": "0.66 eV, 334% of their mean size (0.15 eV without RPBE)", "signs": "differ"}, "mean_of_all_copies_eV": {"rev-vdW-DF2": 0.11, "r²SCAN+rVV10": 0.1, "optB88-vdW": 0.03, "RPBE": 0.41}, "in_rev-vdW-DF2": {"copies_by_their_bonds": {"Al to 5 Al and 1 Cu": 4, "Al to 2 Al and 1 Cu": 2, "Al to 3 Al and 1 Cu": 1, "Al to 4 Al and 1 Cu": 1}, "bonds_to_the_slab_Å": {"Al–Al": "2.65 to 3.16", "Al–Cu": "2.45 to 2.56"}, "to_the_nearest_other_copy_Å": "2.78 to 4.14", "contacts_of_bonding_length_between_copies": {"Al–Al": 4}, "mean_bader_charge_e": 0.39, "work_function_eV": 4.54, "largest_move_of_a_slab_atom_Å": 0.61, "the_last_copy_is_bonded": "Al to 5 Al and 1 Cu", "the_last_copy's_wavenumbers_cm-1": "74 99 125 140 159 203 574 609 623 1140 1384 1389 2921 3002 3011", "structure_Å": "Al 9.92 4.37 1.02; C 9.42 4.37 2.94; Al 4.20 4.25 1.38; C 4.85 3.65 3.17; Al 7.03 0.38 1.15; C 6.97 0.28 3.13; Al 3.15 6.84 1.79; C 3.44 7.47 3.65; Al 1.40 4.70 1.76; C 0.88 4.37 3.64; Al 0.86 0.57 0.93; C 0.33 0.34 2.83; Al 7.12 8.08 1.21; C 7.19 8.14 3.19; Al 0.78 8.38 1.06; C 0.27 8.93 2.92"}}, {"copies": 10, "per_nm²": 7.1, "each_further_copy_eV": {"rev-vdW-DF2": 0.13, "r²SCAN+rVV10": 0.01, "optB88-vdW": 0.07, "RPBE": 0.79, "range": "0.78 eV, 312% of their mean size (0.12 eV without RPBE)", "signs": "too near zero to tell"}, "mean_of_all_copies_eV": {"rev-vdW-DF2": 0.11, "r²SCAN+rVV10": 0.08, "optB88-vdW": 0.04, "RPBE": 0.49}, "in_rev-vdW-DF2": {"copies_by_their_bonds": {"Al to 4 Al and 1 Cu": 4, "Al to 2 Al and 1 Cu": 4, "Al to 5 Al and 1 Cu": 2}, "bonds_to_the_slab_Å": {"Al–Al": "2.68 to 3.17", "Al–Cu": "2.44 to 2.57"}, "to_the_nearest_other_copy_Å": "2.79 to 3.84", "contacts_of_bonding_length_between_copies": {"Al–Al": 10}, "mean_bader_charge_e": 0.37, "work_function_eV": 4.44, "largest_move_of_a_slab_atom_Å": 0.64, "the_last_copy_is_bonded": "Al to 4 Al and 1 Cu", "the_last_copy's_wavenumbers_cm-1": "105 138 149 182 214 227 569 609 631 1147 1388 1395 2921 2999 3011", "structure_Å": "Al 0.80 8.48 1.18; C 0.42 9.41 2.92; Al 3.90 4.45 0.99; C 3.51 3.38 2.63; Al 6.61 5.64 1.75; C 6.45 5.13 3.66; Al 3.08 6.99 1.77; C 3.44 7.38 3.69; Al 1.01 0.43 1.21; C 0.82 0.56 3.18; Al 9.12 6.99 1.77; C 9.49 7.38 3.69; Al 0.57 5.64 1.75; C 0.41 5.13 3.66; Al 7.05 0.43 1.21; C 6.87 0.56 3.18; Al 9.95 4.45 0.99; C 9.55 3.38 2.63; Al 6.84 8.48 1.18; C 6.46 9.41 2.91"}}, {"copies": 12, "per_nm²": 8.5, "each_further_copy_eV": {"rev-vdW-DF2": 0.6, "r²SCAN+rVV10": 0.56, "optB88-vdW": 0.52, "RPBE": 1.42, "range": "0.90 eV, 116% of their mean size (0.08 eV without RPBE)", "signs": "agree"}, "mean_of_all_copies_eV": {"rev-vdW-DF2": 0.19, "r²SCAN+rVV10": 0.16, "optB88-vdW": 0.12, "RPBE": 0.64}, "in_rev-vdW-DF2": {"copies_by_their_bonds": {"Al to 2 Al and 1 Cu": 7, "Al to 5 Al and 1 Cu": 4, "Al to 4 Al and 1 Cu": 1}, "bonds_to_the_slab_Å": {"Al–Al": "2.63 to 3.10", "Al–Cu": "2.44 to 2.60"}, "to_the_nearest_other_copy_Å": "2.76 to 2.92", "contacts_of_bonding_length_between_copies": {"Al–Al": 13}, "mean_bader_charge_e": 0.37, "work_function_eV": 4.43, "largest_move_of_a_slab_atom_Å": 0.61, "the_last_copy_is_bonded": "Al to 2 Al and 1 Cu", "the_last_copy's_wavenumbers_cm-1": "167 172 204 211 220 226 584 636 655 1156 1396 1400 2960 3040 3047", "structure_Å": "Al 3.64 1.74 1.74; C 3.27 1.37 3.66; Al 7.17 7.94 1.34; C 7.61 7.03 3.07; Al 6.34 10.65 1.82; C 6.68 11.27 3.68; Al 4.52 8.54 1.78; C 4.30 8.20 3.73; Al 0.87 0.59 1.07; C 0.22 1.54 2.70; Al 0.41 5.62 1.72; C 0.19 5.55 3.69; Al 0.98 8.29 1.17; C 0.90 9.13 2.98; Al -2.57 9.54 1.72; C -2.32 9.38 3.68; Al 6.86 0.45 1.19; C 6.60 0.10 3.16; Al 3.80 4.53 1.13; C 3.43 5.11 3.02; Al 9.96 4.46 0.89; C 9.52 3.80 2.71; Al 6.07 3.11 1.81; C 6.34 3.43 3.76"}}, {"copies": 14, "per_nm²": 9.9, "each_further_copy_eV": {"rev-vdW-DF2": 1.06, "r²SCAN+rVV10": 0.95, "optB88-vdW": 1.06, "RPBE": 1.9, "range": "0.95 eV, 76% of their mean size (0.11 eV without RPBE)", "signs": "agree"}, "mean_of_all_copies_eV": {"rev-vdW-DF2": 0.32, "r²SCAN+rVV10": 0.28, "optB88-vdW": 0.25, "RPBE": 0.82}, "in_rev-vdW-DF2": {"copies_by_their_bonds": {"Al to 2 Al and 1 Cu": 8, "Al to 4 Al and 1 Cu": 4, "Al to 5 Al and 1 Cu": 2}, "bonds_to_the_slab_Å": {"Al–Al": "2.66 to 3.13", "Al–Cu": "2.43 to 2.64"}, "to_the_nearest_other_copy_Å": "2.79 to 2.84", "contacts_of_bonding_length_between_copies": {"Al–Al": 20}, "mean_bader_charge_e": 0.34, "work_function_eV": 4.36, "largest_move_of_a_slab_atom_Å": 0.58, "the_last_copy_is_bonded": "Al to 2 Al and 1 Cu", "the_last_copy's_wavenumbers_cm-1": "144 187 207 232 247 283 572 625 650 1156 1413 1419 2999 3072 3092", "structure_Å": "Al 6.83 8.54 1.01; C 6.52 9.37 2.78; Al 0.51 5.91 1.86; C 0.42 6.12 3.85; Al 0.79 8.55 1.01; C 0.48 9.37 2.79; Al -2.07 12.03 1.06; C -2.44 11.22 2.85; Al 9.72 1.49 1.78; C 9.55 1.09 3.73; Al 6.12 2.90 1.88; C 6.47 2.81 3.84; Al 0.08 2.90 1.88; C 0.43 2.81 3.84; Al 3.68 1.49 1.78; C 3.51 1.09 3.73; Al 3.11 7.19 1.81; C 3.40 7.82 3.67; Al 3.98 12.03 1.05; C 3.60 11.22 2.84; Al 3.76 4.45 1.35; C 3.55 4.50 3.37; Al 9.16 7.18 1.81; C 9.44 7.82 3.67; Al 9.81 4.46 1.35; C 9.59 4.50 3.37; Al 6.55 5.90 1.86; C 6.47 6.13 3.85"}}, {"copies": 15, "per_nm²": 10.7, "each_further_copy_eV": {"rev-vdW-DF2": 2.48, "r²SCAN+rVV10": 2.55, "optB88-vdW": 2.37, "RPBE": 3.42, "range": "1.05 eV, 39% of their mean size (0.18 eV without RPBE)", "signs": "agree"}, "mean_of_all_copies_eV": {"rev-vdW-DF2": 0.46, "r²SCAN+rVV10": 0.43, "optB88-vdW": 0.39, "RPBE": 1.0}, "in_rev-vdW-DF2": {"copies_by_their_bonds": {"Al to 2 Al and 1 Cu": 7, "Al to 5 Al and 1 Cu": 3, "Al to 1 Al and 1 Cu": 3, "Al to 4 Al and 1 Cu": 2}, "bonds_to_the_slab_Å": {"Al–Al": "2.58 to 3.15", "Al–Cu": "2.45 to 2.68"}, "to_the_nearest_other_copy_Å": "2.17 to 2.83", "contacts_of_bonding_length_between_copies": {"Al–Al": 22, "Al–C": 1}, "mean_bader_charge_e": 0.32, "work_function_eV": 4.26, "largest_move_of_a_slab_atom_Å": 0.76, "the_last_copy_is_bonded": "Al to 1 Al and 1 Cu", "the_last_copy's_wavenumbers_cm-1": "165 210 227 256 273 323 564 645 655 1158 1405 1420 2962 3036 3059", "structure_Å": "Al 3.92 4.27 1.13; C 3.77 4.25 3.11; Al 0.85 5.99 1.66; C 1.12 6.24 3.61; Al 7.44 8.16 1.71; C 7.69 8.18 3.72; Al 6.60 5.48 1.80; C 6.83 4.93 3.70; Al 5.81 10.48 1.99; C 6.02 10.78 3.97; Al 0.76 8.59 0.82; C -0.06 9.76 2.34; Al 0.10 2.99 1.80; C 0.24 3.17 3.78; Al -1.55 8.19 2.18; C -1.45 8.16 4.19; Al 9.88 4.55 1.06; C 9.78 5.39 2.86; Al 6.81 0.78 1.19; C 6.27 1.48 2.98; Al 3.20 1.60 1.74; C 2.99 1.22 3.70; Al 9.51 1.97 1.89; C 9.40 2.15 3.88; Al -2.28 12.09 0.81; C -2.88 11.42 2.61; Al 4.78 7.92 2.02; C 4.39 7.46 3.94; Al 3.11 9.97 2.01; C 2.60 10.08 3.95"}}, {"copies": 16, "per_nm²": 11.4, "each_further_copy_eV": {"rev-vdW-DF2": 2.73, "r²SCAN+rVV10": 3.02, "optB88-vdW": 2.7, "RPBE": 3.39, "range": "0.69 eV, 23% of their mean size (0.32 eV without RPBE)", "signs": "agree"}, "mean_of_all_copies_eV": {"rev-vdW-DF2": 0.6, "r²SCAN+rVV10": 0.59, "optB88-vdW": 0.54, "RPBE": 1.15}, "in_rev-vdW-DF2": {"copies_by_their_bonds": {"Al to 2 Al and 1 Cu": 8, "Al to 4 Al and 1 Cu": 2, "Al to 3 Al and 1 Cu": 2, "Al to 1 Al": 2, "Al to 5 Al and 1 Cu": 2}, "bonds_to_the_slab_Å": {"Al–Al": "2.59 to 3.14", "Al–Cu": "2.41 to 2.52"}, "to_the_nearest_other_copy_Å": "2.11 to 2.82", "contacts_of_bonding_length_between_copies": {"Al–Al": 20, "Al–C": 4}, "mean_bader_charge_e": 0.26, "work_function_eV": 4.06, "largest_move_of_a_slab_atom_Å": 0.75, "the_last_copy_is_bonded": "Al to 1 Al", "the_last_copy's_wavenumbers_cm-1": "106 178 217 239 283 288 559 672 698 1181 1405 1415 2937 3014 3041", "structure_Å": "Al 7.37 4.73 1.94; C 7.41 4.12 3.88; Al 6.85 8.34 1.02; C 6.31 8.97 3.08; Al 9.12 6.73 1.97; C 9.28 7.09 3.95; Al 4.21 4.20 1.46; C 4.38 3.72 3.40; Al 3.33 9.77 1.76; C 3.26 10.25 3.71; Al 9.37 9.77 1.76; C 9.30 10.25 3.71; Al 10.26 4.20 1.46; C 10.42 3.72 3.40; Al 1.33 4.73 1.94; C 1.36 4.12 3.88; Al 0.08 6.86 3.09; C 0.06 6.70 5.09; Al 6.79 0.56 0.68; C 6.33 1.39 2.53; Al 10.35 0.99 1.83; C 9.51 0.71 3.63; Al 0.81 8.34 1.02; C 0.26 8.96 3.08; Al 4.31 0.99 1.83; C 3.46 0.70 3.63; Al 0.75 0.56 0.68; C 0.29 1.39 2.53; Al 3.08 6.73 1.97; C 3.24 7.09 3.95; Al 6.12 6.86 3.09; C 6.10 6.70 5.09"}}], "denser_layers": "With 17 copies PET-MAD's relaxations left no such layer: a copy broke up (31 starts); a copy rose out of contact with the slab (1 start). DFT didn't try that count. So the last row is where the search ended, and a real layer may saturate before or after it.", "unevenness": "In rev-vdW-DF2 these counts lie above patches of a thinner and a denser layer: 4 (0.20 eV a cell). Either the copies gather into islands, or the cell or the search missed a lower arrangement.", "lower_structures": ["In rev-vdW-DF2, with 16 in the cell, a start in which a copy broke up ended 3.13 eV a cell lower, so that layer is at best metastable."], "whether_the_methods_agree_on_further_copies": {"margin_eV": 0.05, "on_each_member's_sign": {"agree": 6, "disagree": 1, "too_close_to_tell": 2}, "on_each_pair's_order": {"agree": 25, "disagree": 6, "too_close_to_tell": 5}}, "run_times": ["a search for a fragment's layers with the learned potential PET-MAD (162 atoms): 6,357 s on 16 vCPUs (AMD EPYC).", "anneals by molecular dynamics, and relaxations with a learned potential, and not DFT, 9 runs (77 to 152 atoms): 80 to 129 s each on one shared H100.", "relaxations with a learned potential, and not DFT, 9 runs (77 to 152 atoms): 1 to 4 s each on one shared H100.", "rev-vdW-DF2 relaxation of a slab in our DFT code, 36 runs (72 to 152 atoms): 39 to 1,209 s each on 16 vCPUs (AMD EPYC, Intel Xeon).", "rev-vdW-DF2 single point on a slab in our DFT code, with a search for lower electronic states, 11 runs (72 to 152 atoms): 18 to 844 s each on 16 vCPUs (AMD EPYC, Intel Xeon).", "r²SCAN+rVV10 single point on a slab in our DFT code, with a search for lower electronic states, 10 runs (72 to 152 atoms): 142 to 474 s each on 16 vCPUs (AMD EPYC, Intel Xeon).", "optB88-vdW single point on a slab in our DFT code, with a search for lower electronic states, 10 runs (72 to 152 atoms): 32 to 221 s each on 16 vCPUs (AMD EPYC, Intel Xeon).", "RPBE single point on a slab in our DFT code, with a search for lower electronic states, 10 runs (72 to 152 atoms): 27 to 112 s each on 16 vCPUs (AMD EPYC, Intel Xeon).", "rev-vdW-DF2 force constants of an adsorbate by finite differences in our DFT code, 9 runs (77 to 152 atoms): 395 to 1,294 s each on 16 vCPUs (AMD EPYC, Intel Xeon)."]}